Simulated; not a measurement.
{"formula": "Pd2ZrSb", "space_group": "P6_3/mmc", "property": "electric field gradients and quadrupole couplings", "method": {"name": "r²SCAN", "program": "our DFT code", "known_error": "In our tests on 74 crystals, 83 quadrupole couplings of various elements lay typically 10% from the measured ones, and within 25% four times in five, though small ones can be far off."}, "notes": ["The gradients are for atoms at rest. Vzz is the tensor's principal value of largest size. A coupling is the size of eQVzz/h, for the isotope's tabulated quadrupole moment Q (Stone, IAEA, INDC(NDS)-0833, 2021).", "Spin–orbit coupling is left out, which can move the gradients at and beside Sb. In our tests it moved some heavy elements' by next to nothing, and Bi's in Bi₂Se₃ by over half.", "The gradient at Pd is what is left of large parts that cancel. In our repeats of gradients over 0.3 × 10²¹ V/m² that passed our other checks, our DFT code's and VASP's sizes differed by over a quarter at 3 of 36 sites of Pd and 12 of 55 of Pt."], "caution": "Some of these results are doubtful; see the notes after them.", "structure": {"cell": {"a": 4.449, "c": 8.722}, "sites": [["Pd", "4f", "1/3", "2/3", 0.5943], ["Zr", "2c", "1/3", "2/3", 0.25], ["Sb", "2a", 0, 0, 0]], "relaxed_in": "r²SCAN", "starting_structure": "a calculated one from the Alexandria database"}, "values": {"sites": {"Pd": {"Vzz_1e21_V_per_m2": -4.49, "asymmetry": 0.0, "isotope": "105Pd", "quadrupole_coupling_size_MHz": 71.7, "highest_NQR_line_MHz": 21.5}, "Zr": {"Vzz_1e21_V_per_m2": -1.89, "asymmetry": 0.0, "isotope": "91Zr", "quadrupole_coupling_size_MHz": 8.05, "highest_NQR_line_MHz": 2.41}, "Sb": {"Vzz_1e21_V_per_m2": -0.44, "asymmetry": 0.0, "Vzz_axis": "along c", "isotope": "121Sb", "quadrupole_coupling_size_MHz": 5.74, "highest_NQR_line_MHz": 1.72}}}, "ground_state": {"method": "r²SCAN", "program": "our DFT code", "energy_above_hull_meV_per_atom": 89, "magnetic_order": "none"}, "notes_on_the_results": {"notes": ["At Sb, a coarser mesh of k-points changes the gradient by 14%.", "By Löwdin's projections, Sb's p orbital along the axis of Vzz holds 1.24 electrons, and the two across it 1.22 each on average. These counts move charge from anions to cations, so they compare only between sites with like neighbours, and to about 0.03 electron. In our tests an imbalance of under 0.2 electron followed the gradient poorly.", "At Pd and Zr, a coarser mesh of k-points may change the gradient by up to a quarter, or by 0.04 × 10²¹ V/m² where it is small."]}, "run_times": {"this_property": ["Our DFT code, r²SCAN single point with electric field gradients (8 atoms, 3,240 k-points): 10 s on 16 vCPUs (AMD EPYC).", "Our DFT code, r²SCAN single point with electric field gradients (8 atoms, 1,568 k-points): 26 s on 4 vCPUs (Intel Xeon).", "Our DFT code, r²SCAN single point (8 atoms, 726 k-points): 16 s on 4 vCPUs (Intel Xeon).", "Together these used 5.5 vCPU-minutes."]}}